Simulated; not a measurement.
{"formula": "Ge4Te3Se", "space_group": "R3m", "property": "core-level binding energy in X-ray photoemission", "of": {"line": "Se 3d5/2"}, "method": {"name": "HSE06 without the valence electrons' spin–orbit coupling, with a core electron taken out of one atom in a supercell of 32 atoms, and the valence electrons relaxed (ΔSCF)", "program": "dft", "known_error": "In our tests without moments, this calculation in HSE06 put 15 measured lines of elements past Ti too low by 0.4 to 2.8 eV, so only differences between one element's crystals should be set against measurements."}, "notes": ["The hole leaves the supercell charged. The DFT code adds 0.06 eV for its periodic images, with the electrons' permittivity of 31.3 to 38.4 that it gives in r²SCAN.", "Counted from the valence band's top, an energy tells as much of that top as of the atom's charge, and a spectrum that is counted from the Fermi level would lie higher.", "If the valence band's top is mainly of the p states of Te, spin–orbit coupling would raise it, and the energy with it, by tenths of an eV.", "The energies are the calculation's own, with no measured line to set their scale. In the supercell, the DFT code's search for a lower state of the electrons was off. Satellites, vibrations and surfaces are left out.", "The remaining notes are on the crystal's structure and ground state.", "The ground state's two gaps alone don't show whether spin–orbit coupling has inverted the bands."], "caution": "The crystal's structure or ground state is in some doubt; see the notes after the results.", "values": {"binding_energy_from_the_valence_band_top_eV": 53.64, "counted_from": "the valence band's top"}, "structure": {"cell": {"a": 8.236, "c": 10.785}, "sites": [["Ge", "3a", 0, 0, 0], ["Ge", "9b", 0.1575, 0.8425, 0.3335], ["Te", "9b", 0.1664, 0.8336, 0.802], ["Se", "3a", 0, 0, 0.4559]], "relaxed_in": "r²SCAN+rVV10", "starting_structure": "an ordered model of a disordered alloy, made by putting other elements into a structure from the Materials Project or the Crystallography Open Database and relaxing it with the learned potential PET-OMat"}, "ground_state": {"method": "r²SCAN+rVV10", "program": "dft", "energy_above_hull_meV_per_atom": 47, "magnetic_order": "none"}, "notes_on_the_results": {"notes": ["The same calculation in plain r²SCAN gives 54.74 eV. Part of that difference is the core's own, and alike in all of the element's crystals.", "The remaining notes are on the crystal's structure and ground state.", "In r²SCAN+rVV10, a gap as narrow as this crystal's is often half the real one, or less."]}, "run_times": {"this_property": ["HSE06 single point (8 atoms, 32 k-points): 20 s on 16 vCPUs (AMD EPYC).", "r²SCAN DFPT permittivity and Born charges with their ground state (8 atoms, 175 k-points, 275-point k-mesh for the density and further k-points of its own for the field's response): 2.6 min on 16 vCPUs (AMD EPYC).", "pydefect, image-charge correction: 2 s on 4 vCPUs (AMD EPYC).", "HSE06 ΔSCF core-level binding energy from a ground state and a spin-polarised core-hole run (32 atoms, 2×2×2 k-mesh): 17 min on 16 vCPUs (AMD EPYC).", "r²SCAN+rVV10 single point (8 atoms, 32 k-points): 6 s on 4 vCPUs (AMD EPYC).", "r²SCAN single point (8 atoms, 32 k-points): 6 s on 4 vCPUs (AMD EPYC).", "r²SCAN ΔSCF core-level binding energy from a ground state and a spin-polarised core-hole run (32 atoms, 2×2×2 k-mesh): 30 s on 16 vCPUs (AMD EPYC).", "Together these used 5.5 vCPU-hours."]}}